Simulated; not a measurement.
{"formula": "C13H12N2O4S2", "space_group": "P-1", "property": "effective masses", "method": {"name": "r²SCAN+rVV10 without spin–orbit coupling or phonons, as the bare bands' conductivity masses, averaged over each edge's carriers at 300 K", "program": "The DFT code and BoltzTraP2 26.3.1"}, "notes": ["A carrier's mass is the harmonic mean over directions.", "The distance to the next band is the least at one k-point, among the states within 0.1 eV of the edge.", "A density-of-states mass gives the effective density of states at 300 K, and can lie under the conductivity mass where a band isn't parabolic.", "Values are capped at 50 mₑ. A heavier mass is only rough, and the interpolation's noise can make it far too light.", "Coordinates of k are in the reciprocal axes of the conventional cell."], "caution": "The crystal's structure or ground state is in some doubt; see the notes after the results.", "values": {"electron_mass_mₑ": 26, "electron_masses_by_direction_mₑ": {"at 3° from a": 13, "at 8° from the normal to the ab plane": 30, "normal to the ac plane": "over 50"}, "electron_density_of_states_mass_mₑ": 10, "effective_density_of_conduction_states_at_300_K_per_cm3": 8.1e+20, "conduction_bottom_at": "zone-boundary point k = (0, 0.5, 0)", "distance_to_the_next_conduction_band_eV": 0.08, "hole_mass_mₑ": 3.1, "hole_masses_by_direction_mₑ": {"at 19° from b": 1.9, "at 26° from [1−10]": 2.3, "normal to the ab plane": "over 50"}, "hole_density_of_states_mass_mₑ": 4.1, "effective_density_of_valence_states_at_300_K_per_cm3": 2.1e+20, "valence_top_at": "zone-boundary point k = (0.5, 0, 0.5)", "distance_to_the_next_valence_band_eV": 0.21}, "structure": {"cell": {"a": 7.822, "b": 9.981, "c": 10.546, "alpha": 75.89, "beta": 65.3, "gamma": 70.72}, "sites": [["C", "2i", -0.012, 0.0599, 0.226], ["C", "2i", 0.0313, 0.3195, 0.4483], ["C", "2i", 0.008, 0.8307, 0.1831], ["C", "2i", 0.0907, 0.0564, 0.7362], ["C", "2i", 0.1617, 0.0634, 0.1104], ["C", "2i", 0.1617, 0.6215, 0.0566], ["C", "2i", 0.182, 0.8336, 0.0648], ["C", "2i", 0.2594, 0.9513, 0.0295], ["C", "2i", 0.3672, 0.574, 0.7356], ["C", "2i", 0.3915, 0.9488, 0.3668], ["C", "2i", 0.4314, 0.4729, 0.8492], ["C", "2i", 0.4881, 0.3555, 0.3778], ["C", "2i", 0.4595, 0.7254, 0.4977], ["H", "2i", 0.0395, 0.5672, 0.5678], ["H", "2i", 0.087, 0.8497, 0.7143], ["H", "2i", 0.068, 0.2701, 0.3557], ["H", "2i", 0.0615, 0.7329, 0.4576], ["H", "2i", 0.2246, 0.0591, 0.6464], ["H", "2i", 0.2191, 0.156, 0.0837], ["H", "2i", 0.2437, 0.9495, 0.3842], ["H", "2i", 0.4018, 0.0556, 0.3637], ["H", "2i", 0.3939, 0.9524, 0.9396], ["H", "2i", 0.4921, 0.9033, 0.27], ["H", "2i", 0.5027, 0.3672, 0.8134], ["H", "2i", 0.4645, 0.4919, 0.1321], ["O", "2i", 0.2055, 0.3009, 0.4735], ["O", "2i", 0.2054, 0.5998, 0.7331], ["O", "2i", 0.4447, 0.8648, 0.4838], ["O", "2i", 0.432, 0.6694, 0.4212], ["N", "2i", 0.2642, 0.7144, 0.9953], ["N", "2i", 0.3266, 0.3708, 0.3644], ["S", "2i", 0.0509, 0.3282, 0.7968], ["S", "2i", 0.2285, 0.4515, 1.0095]], "relaxed_in": "r²SCAN+rVV10", "starting_structure": "a measured one from the Crystallography Open Database"}, "ground_state": {"method": "r²SCAN+rVV10", "program": "dft", "energy_above_hull_meV_per_atom": 317, "magnetic_order": "none"}, "notes_on_the_results": {"notes": ["Electrons, whose edge lies at the zone-boundary point k = (0, 0.5, 0): 12.8 mₑ at 3° from a, 29.9 at 8° from the normal to the ab plane and 570 normal to the ac plane, with a harmonic mean of 26.5. Their density-of-states mass, with all bands and valleys, is 10.1 mₑ. At the edge's own wavevector, the next band lies 0.12 eV higher. Among the states within 0.1 eV of the edge, that vertical distance falls to about 0.08 eV.", "Holes, whose edge lies at the zone-boundary point k = (0.5, 0, 0.5): 1.89 mₑ at 19° from b, 2.29 at 26° from [1−10] and 880 normal to the ab plane, with a harmonic mean of 3.10. Their density-of-states mass, with all bands and valleys, is 4.08 mₑ. At the edge's own wavevector, the next band lies 0.36 eV lower. Among the states within 0.1 eV of the edge, that vertical distance falls to about 0.21 eV.", "The remaining notes are on the crystal's structure and ground state.", "Its volume ends 8% smaller than in the measured structure from which it began. The calculation leaves out thermal and zero-point expansion.", "In our tests on crystals of molecules, so narrow a gap in r²SCAN+rVV10 was typically 25 to 40% narrower than HSE06's, which may itself be too narrow."], "on_the_method": {"known_error": "We have no test on crystals of molecules or on bands as narrow as its electrons' and holes', whose masses depend strongly on the functional, and whose real carriers often hop as small polarons."}}, "run_times": {"this_property": ["r²SCAN+rVV10 single point with band energies, 4 runs (66 atoms, 18 k-points): from 19 s (bands at 46 k-points) to 3.0 min (bands at 320 k-points) on 16 vCPUs (Intel Xeon), summing to 5.8 min.", "BoltzTraP2, band interpolation and Boltzmann transport (66 atoms, 4 bands, 299 irreducible k-points): 2 s on 4 vCPUs (Intel Xeon).", "Together these used 93 vCPU-minutes."]}}